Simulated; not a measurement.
{"formula": "BaDyFe4O7", "space_group": "P1", "property": "magnetic ground state among collinear orders", "method": {"name": "r²SCAN+U (U = 2.5 eV on Fe)", "program": "our DFT code", "known_error": "On oxides and halides with a U in our tests, it told rightly whether a magnet has a net moment or is an antiferromagnet in 158 of 184, missed measured ordered moments by 0.3 μB on average, and gave an order to 10 of 11 that really have none. Its competing phases and elements may have used one too. Put on one zero, their energies agreed within 0.13 meV per atom in nine of ten, but about one magnetic run in fifty ended in another state."}, "notes": ["The moments are spins alone, and a site's is that within a sphere whose radius is about 0.4 of its atom's shortest bond.", "A label such as Fe1 counts that element's sites, in the structure's order.", "Dy is calculated as trivalent, with its 4f electrons held in the core, so their moment and levels are left out. Its PAW file is pslibrary's, regenerated with an added f projector that was set by agreement with VASP.", "In our tests on oxides, the gap in r²SCAN with a U missed measured ones by 0.5 eV on average, and was about as often too wide as too narrow.", "With a U, an order of the d orbitals can distort a crystal far more than it really does."], "caution": "Some of these results are doubtful; see the notes after them.", "values": {"magnetic_order_without_4f_moments": "ferrimagnetic", "kind_of_order_is_decided_in_this_method": false, "net_moment_without_4f_moments_μB_per_formula_unit": 1.0, "magnetisation_without_4f_moments_T": 0.065, "site_moments_without_4f_moments_μB": {"Fe1": 3.72, "Fe4": -3.23, "Fe3": 3.25, "Fe2": -3.25, "O5": 0.09, "O6": -0.11, "O2": 0.21, "O1": 0.11, "O3": 0.11}, "list_of_orders": [{"order": "spins opposed in none of the Fe–Fe pairs at 2.80 Å, all at 3.00 Å, all at 3.22 Å, all at 3.34 Å and all at 3.36 Å", "energy_meV_per_magnetic_atom": -36}, {"order": "spins opposed in none of the Fe–Fe pairs at 2.80 Å, all at 3.00 Å, all at 3.22 Å, all at 3.34 Å and none at 3.36 Å", "energy_meV_per_magnetic_atom": -35}, {"order": "spins opposed in none of the Fe–Fe pairs at 2.80 Å, half at 3.00 Å, all at 3.22 Å, none at 3.34 Å and half at 3.36 Å", "energy_meV_per_magnetic_atom": -32}, {"order": "the ground state's order (spins opposed in none of the Fe–Fe pairs at 2.80 Å, all at 3.00 Å, none at 3.22 Å, none at 3.34 Å and all at 3.36 Å)", "energy_meV_per_magnetic_atom": -31}, {"order": "parallel spins", "energy_meV_per_magnetic_atom": 0}, {"order": "spins opposed in all of the Fe–Fe pairs at 2.80 Å, half at 3.00 Å, none at 3.22 Å, all at 3.34 Å and half at 3.36 Å", "energy_meV_per_magnetic_atom": 48}]}, "structure": {"cell": {"a": 6.166, "b": 6.319, "c": 6.326, "alpha": 118.41, "beta": 118.28, "gamma": 91.64}, "sites": [["Ba", "1a", 0, 0, 0], ["Dy", "1a", 0.2619, 0.759, 0.4994], ["Fe", "1a", 0.1282, 0.3603, 0.7472], ["Fe", "1a", 0.6144, 0.8694, 0.2494], ["Fe", "1a", 0.6202, 0.3909, 0.7], ["Fe", "1a", 0.6507, 0.3621, 0.2404], ["O", "1a", 0.0023, 0.0027, 0.5671], ["O", "1a", 0.0175, 0.5271, 0.0004], ["O", "1a", 0.0407, 0.4389, 0.4701], ["O", "1a", 0.4431, 0.0303, 0.4478], ["O", "1a", 0.5023, 0.4904, 0.981], ["O", "1a", 0.5359, 0.9899, 0.9817], ["O", "1a", 0.5822, 0.5855, 0.53]], "relaxed_in": "r²SCAN+U (U = 2.5 eV on Fe)", "starting_structure": "a calculated one from the Materials Project"}, "ground_state": {"method": "r²SCAN+U", "program": "our DFT code", "energy_above_hull_meV_per_atom": 50}, "notes_on_the_results": {"notes": ["By their coarse meshes of k-points, the list's energies can be several meV off.", "The crystal's relaxation began in space group I-4 with 13 atoms in the primitive cell, and didn't keep that symmetry.", "Another structure of this formula, one from the Materials Project in space group P2_1, lies 5 meV per atom below the crystal.", "The lowest calculated mixture of competing phases rests on the fitted energy of Fe, with which that metal's compounds are usually off by 0.1 eV for each of its atoms, and seldom by over 0.3. Alloys and other metal-rich compounds of Fe are left out in r²SCAN+U, and one of them might lower the mixture.", "The magnetic order is undecided, since the lowest states are too close to rank with confidence. One of them has a net moment of 9.0 μB per formula unit, and the values are for another. Spins are opposed in all of the Fe3–Fe4 pairs at 2.92 Å and in none of the Fe1–Fe3 pairs at 3.02 Å.", "This is the lowest state found from 20 collinear starts. The list's distances and energies, per Fe, are from rougher runs with fewer k-points, on the structure relaxed from parallel spins. With the two compared states relaxed and with the full k-points, this state lies 57 meV per Fe below parallel spins. The order that is lowest in the list was relaxed too, and ended clearly higher. The list leaves out further states, from −30 up.", "This order would keep the crystal's symmetry, but gains by a distortion that changes it, to which another order led.", "The electrons with a U may settle in several states, and this is the lowest that a search found in this cell. The orbitals with a U have less symmetry than the starting structure, and the atoms were free to follow. A run that starts from free atoms' orbitals, with high parallel spins, ends instead in a metal. That lies 14 meV per atom above the lowest state that a search of the orbitals finds, with both on a starting guess that a learned potential had relaxed and DFT hadn't."]}}